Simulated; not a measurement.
{"fragment": "H2", "formula": "H2", "covered_by": "C*, 8 in the cell, or 7.2 a nm²", "face": "Mo(321)", "about": "Part of a network of reactions for the thermal atomic layer deposition of Mo on itself. The slab was cut from the crystal at rev-vdW-DF2's lattice (a = 3.149 Å), and is 8.2 Å thick, with its lowest 45% of atoms held. It has narrow (110) terraces, between close-packed steps. In rev-vdW-DF2's tests of this slab with Cl, CO and an adatom, a finer k-mesh than the energies' moved an energy of adsorption by up to 0.02 eV (0.9%), a wider cell (where the site was the same) by 0.010 eV (0.5%), and more held layers by 0.007 eV (0.4%), where the percentages are of those energies' mean size.", "method": "Plane-wave PAW DFT in our DFT code. rev-vdW-DF2 made the structures and vibrations, from starts that learned potentials proposed, and r²SCAN+rVV10, optB88-vdW and RPBE are single points on those structures. optB88-vdW is close kin to rev-vdW-DF2, so their agreement shows little. RPBE has no dispersion, so it binds large fragments too weakly, to the slab and to each other. A star marks what is adsorbed. Energies are electronic, with no zero-point energy unless they say so. PET-MAD ran with D3 dispersion. The slab is Mo66, with its lowest 30 atoms held, in a cell of 1.11 nm² by 25 Å, with a dipole correction. Its k-mesh is 2×2 shifted for structures and 3×3 for energies, which are extrapolated from a Gaussian smearing of 0.2 eV. Each energy had a search for lower electronic states. rev-vdW-DF2's also tested for a magnet, and the other methods have spin only where it found one. In a bond or a structure the slab's atoms are marked (s) and the layer's (l), and z is from the slab's highest atom under the layer alone. Atoms count as bonded within 1.22 times the sum of their covalent radii plus 0.1 Å, and hollows of different stacking aren't told apart. Wavenumbers are with the slab held still, so by the reduced mass the stretch of a bond to one of its atoms is too low, by up to about half where that atom is much the lighter. The layer is held still too, so the stretch of a heavy atom's bond to one of its light atoms can be several times too low. The layer's copies are spectators, and whatever the equation names is added to them. Every structure has that same count, which stay whole on the slab but are arranged anew, and its energy is taken against the layer alone, as its own search arranged it, which needn't be the lowest way. What is added can squeeze the spectators into the rest of a small cell, which can cost more than on a wide face at this coverage. Only a metal atom that is added, bare or in a complex, may bond to spectators, and not if one of its ligands is their like. Any other bond to one counts as another species, and so as another step. Whether such a layer would form, or last at a process's temperature, isn't tested here.", "the_layer_alone_in_rev-vdW-DF2": {"copies_by_their_bonds": {"C to 5 Mo": 6, "C to 4 Mo": 2}, "it_rebuilds_the_face": "It moves atoms of the slab by up to about 0.9 Å."}, "known_errors": ["Against 9 binding energies of H, O and small molecules on Ru, Rh and Ir, derived from measurements, the mean absolute error was 0.33 eV (29% of the mean size) in rev-vdW-DF2, 0.49 (43%) in r²SCAN+rVV10, 0.33 (29%) in optB88-vdW and 0.29 (25%) in RPBE. In rev-vdW-DF2, all of them were too strong. RPBE's error is mostly that of NH₃ and two alkanes, which it binds too weakly or not at all. In rev-vdW-DF2, 7 differences between them of over 0.2 eV (0.61 on average) were 25% off, and 100% had the right sign. So rev-vdW-DF2 missed our pass mark (0.2 eV and 25%, with differences under 50% off and 85% right in sign). Trends between faces are barely tested. No measured case had a halogen, a precursor or a large ligand, or was on Mo or a compound.", "That check is of clean faces. Among spectators only two values were checked, water's binding among O on Ru and CO's barrier to burning among O on Rh (with 0.44 of a layer, against the measured 0.5), and the mean absolute error was 0.18 eV (20% of the mean size) in rev-vdW-DF2, 0.33 (37%) in r²SCAN+rVV10, 0.18 (21%) in optB88-vdW and 0.27 (30%) in RPBE. These are too few for a pass.", "A lower arrangement may exist. A fragment that is no step's reactant has seldom had such a start.", "Of 161 random states and tops on covered faces, a search twice as long from another seed found one lower by over 0.1 eV for 29 (18%), by 1.12 eV at most, and only a higher one for 25. It found one for 1 of the 2 that had none.", "In 14 random cases with no spin in the narrower cells, VASP's r²SCAN+rVV10 gave the saddles' heights over their two ends within 0.008 eV of this program's on average (1.0% of their mean size), and 0.04 eV at worst."], "search": "The learned potential PET-MAD relaxed 112 starts, and then 64 changes to the lowest. The starts brought the free molecule down onto the layer or into a hole in it, or took its poses from the clean face, so a lower form may lie behind a barrier. Some were set aside, as it broke up (11 starts); two spectators came within bonding distance (1 start). Another learned potential relaxed the lowest again. DFT relaxed 6 of the proposed structures.", "reaction": "H2(g) → H2*", "its_energy_eV": {"covered": {"rev-vdW-DF2": -0.5, "r²SCAN+rVV10": -0.6, "optB88-vdW": -0.45, "RPBE": -0.25, "range": "0.35 eV, 78% of their mean size (0.15 eV without RPBE)", "signs": "agree"}}, "entrance": "PET-MAD pressed the molecule through the layer onto the slab and lifted it off in several ways, and DFT relaxed only the highest point of the lowest one or two, with the height of its centre held and springs that keep its bonds from stretching far, which can raise it. A point whose layer then moved by over 0.8 Å is passed over, so the easiest way in may be lower. It lay 2.3 Å from the slab, and at -0.30 eV against the free molecule in rev-vdW-DF2. So no clear barrier over the gas was seen, but the potential may hide one further in.", "in_rev-vdW-DF2": {"bonded": "H to 1 Mo (×2)", "bonds_to_the_slab_Å": {"H1–Mo(s)": [1.96], "H2–Mo(s)": [1.96]}, "own_bonds_Å": {"H1–H2": 0.84}, "bader_charge_e": -0.09, "bader_charges_e": {"H1": -0.02, "H2": -0.07}, "work_function_eV": {"the_layer_alone": 4.57, "with_it": 4.51}, "wavenumbers_cm-1": "245 277 505 817 1368 2946", "to_the_nearest_spectators_Å": ["H1–C(l) 2.73", "H2–C(l) 2.75", "H1–C(l) 3.11"], "structure_Å": "H1 0.00 0.00 1.32; H2 0.74 -0.35 1.50; Mo(s) 0.13 -1.45 0.01; C(l) -1.04 1.98 -0.23; C(l) 2.42 -1.67 -0.22; C(l) -1.82 -1.89 -0.35"}, "notes": ["So that value says nothing of the layer's effect, and isn't given."], "notes_on_the_results": {"doubts": ["H2*, with the layer, moves an atom of the slab by about 0.88 Å, so it doesn't simply lie on the face as that was cut."]}, "run_times": ["a search for a fragment's layers with the learned potential PET-MAD (84 atoms): 1,923 s on 16 vCPUs (AMD EPYC).", "anneals by molecular dynamics, and relaxations with a learned potential, and not DFT (74 atoms): 122 s on one shared H100.", "relaxations with a learned potential, and not DFT, 2 runs (74 to 76 atoms): 1 s each on one shared H100.", "rev-vdW-DF2 relaxation of a slab in our DFT code, 10 runs (74 to 76 atoms): 78 to 580 s each on 16 vCPUs (AMD EPYC, Intel Xeon).", "rev-vdW-DF2 single point on a slab in our DFT code, with a search for lower electronic states, 5 runs (74 to 76 atoms): 202 to 1,031 s each on 16 vCPUs (AMD EPYC, Intel Xeon).", "a search for a fragment's poses with the learned potential PET-MAD (68 atoms): 191 s on 16 vCPUs (AMD EPYC).", "a search for a fragment's poses among spectators with the learned potential PET-MAD (76 atoms): 473 s on 16 vCPUs (Intel Xeon).", "r²SCAN+rVV10 single point on a slab in our DFT code, with a search for lower electronic states, 3 runs (74 to 76 atoms): 195 to 238 s each on 16 vCPUs (AMD EPYC, Intel Xeon).", "optB88-vdW single point on a slab in our DFT code, with a search for lower electronic states, 3 runs (74 to 76 atoms): 102 to 136 s each on 16 vCPUs (Intel Xeon).", "RPBE single point on a slab in our DFT code, with a search for lower electronic states, 3 runs (74 to 76 atoms): 41 to 45 s each on 16 vCPUs (AMD EPYC).", "rev-vdW-DF2 force constants of an adsorbate by finite differences in our DFT code (76 atoms): 197 s on 16 vCPUs (AMD EPYC).", "rev-vdW-DF2 relaxation with a molecule's height held in our DFT code, with the learned potential PET-MAD choosing the steps, 2 runs (76 atoms): 112 to 125 s each on 16 vCPUs (AMD EPYC)."]}